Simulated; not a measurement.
{"formula": "Zr6Ni16Si7", "space_group": "Fm-3m", "property": "electric field gradients and quadrupole couplings", "method": {"name": "r²SCAN", "program": "our DFT code", "known_error": "In our tests on 74 crystals, 83 quadrupole couplings of various elements lay typically 10% from the measured ones, and within 25% four times in five, though small ones can be far off."}, "notes": ["The gradients are for atoms at rest. Vzz is the tensor's principal value of largest size. A coupling is the size of eQVzz/h, for the isotope's tabulated quadrupole moment Q (Stone, IAEA, INDC(NDS)-0833, 2021). A site's number counts its element's sites in the structure's order."], "caution": "Some of these results are doubtful; see the notes after them.", "values": {"sites": {"Zr": {"Vzz_1e21_V_per_m2": 5.99, "asymmetry": 0.0, "isotope": "91Zr", "quadrupole_coupling_size_MHz": 25.5, "highest_NQR_line_MHz": 7.64}, "Ni1": {"Vzz_1e21_V_per_m2": -0.83, "asymmetry": 0.0, "Vzz_axis": "along ⟨111⟩ (towards a neighbouring Si)", "isotope": "61Ni", "quadrupole_coupling_size_MHz": 3.26, "highest_NQR_line_MHz": 1.63}, "Ni2": {"Vzz_1e21_V_per_m2": 0.51, "asymmetry": 0.0, "Vzz_axis": "along ⟨111⟩", "isotope": "61Ni", "quadrupole_coupling_size_MHz": 2.0, "highest_NQR_line_MHz": 1.0}, "Si1": {"Vzz_1e21_V_per_m2": 0.0}, "Si2": {"Vzz_1e21_V_per_m2": 1.77, "asymmetry": 0.54}}}, "structure": {"cell": {"a": 11.389}, "sites": [["Zr", "24e", 0.2921, 0, 0], ["Ni", "32f", 0.1184, 0.1184, 0.1184], ["Ni", "32f", 0.3305, 0.3305, 0.3305], ["Si", "4a", 0, 0, 0], ["Si", "24d", 0, 0.25, 0.25]], "relaxed_in": "r²SCAN", "starting_structure": "a calculated one from the Materials Project"}, "ground_state": {"method": "r²SCAN", "program": "our DFT code", "energy_above_hull_meV_per_atom": 0, "magnetic_order": "none"}, "notes_on_the_results": {"notes": ["By Löwdin's projections, Ni1's d orbitals hold 8.88 electrons, and dxy + dx²−y² − (dxz + dyz)/2 − dz² is +0.02, with z along the axis of Vzz; Ni2's d orbitals hold 8.84 electrons, and dxy + dx²−y² − (dxz + dyz)/2 − dz² is −0.01, with z along the axis of Vzz. These counts move charge from anions to cations, so they compare only between sites with like neighbours, and to about 0.03 electron. A positive imbalance makes Vzz more positive, but uneven p orbitals, which aren't counted, often outweigh it.", "The gradient at Ni1 and Ni2 is less sure than the known error says. In our repeats of gradients over 0.3 × 10²¹ V/m² that passed our other checks, our DFT code's and VASP's sizes differed by over a quarter at 17 of 48 sites of Ni and 12 of 44 of Ir, against 4% of all others.", "At Zr and Si2, a coarser mesh of k-points may change the gradient by up to a quarter, or by 0.04 × 10²¹ V/m² where it is small."]}, "run_times": {"this_property": ["Our DFT code, r²SCAN single point with electric field gradients (29 atoms, 7×7×7 k-mesh): 18 s on 16 vCPUs (AMD EPYC).", "Our DFT code, r²SCAN single point with electric field gradients (29 atoms, 5×5×5 k-mesh): 29 s on 4 vCPUs (AMD EPYC).", "Our DFT code, r²SCAN single point (29 atoms, 6×6×6 k-mesh): 52 s on 4 vCPUs (AMD EPYC).", "Together these used 10 vCPU-minutes."]}}